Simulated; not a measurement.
{"formula": "KAg2CuCl6", "space_group": "P1", "property": "electric field gradients and quadrupole couplings", "method": {"name": "r²SCAN+U+rVV10 (U = 3 eV on Cu)", "program": "dft", "known_error": "In our tests on 74 crystals, none a known magnet or with a U, 83 quadrupole couplings lay typically 10% from the measured ones, but small ones can be far off, and in four salts with nearly degenerate d orbitals Fe's Mössbauer splittings were mostly 1.6 to 3 times too large."}, "notes": ["The gradients are for atoms at rest. Vzz is the tensor's principal value of largest size. A coupling is the size of eQVzz/h, for the isotope's tabulated quadrupole moment Q (Stone, IAEA, INDC(NDS)-0833, 2021). A site's number counts its element's sites in the structure's order.", "The gradients are those of the magnetic state, whose order, uneven filling of the orbitals or slight distortion can give a site a gradient or an asymmetry that the structure's symmetry forbids. Where it makes a site's atoms differ, the largest is given. An NQR line leaves out the hyperfine field of that order, which would split it.", "The remaining notes are on the crystal's structure and ground state.", "r²SCAN+U+rVV10 can choose the wrong magnetic order, or give one to a crystal that really has none."], "caution": "Some of these results are doubtful; see the notes after them.", "structure": {"cell": {"a": 6.719, "b": 6.565, "c": 6.836, "alpha": 60.59, "beta": 88.47, "gamma": 69.11}, "sites": [["K", "1a", 0, 0, 0], ["Ag", "1a", 0.3087, 0.4404, 0.7781], ["Ag", "1a", 0.799, 0.4262, 0.3308], ["Cu", "1a", 0.4446, 0.0959, 0.3698], ["Cl", "1a", 0.0662, 0.4807, 0.0706], ["Cl", "1a", 0.2391, 0.9276, 0.6112], ["Cl", "1a", 0.4558, 0.8849, 0.184], ["Cl", "1a", 0.5779, 0.197, 0.6102], ["Cl", "1a", 0.6074, 0.3331, 0.0924], ["Cl", "1a", 0.9613, 0.5514, 0.5493]], "relaxed_in": "r²SCAN+U+rVV10 (U = 3 eV on Cu)", "starting_structure": "a calculated one from the Alexandria database"}, "values": {"sites": {"K": {"Vzz_1e21_V_per_m2": -0.96, "asymmetry": 0.97, "isotope": "39K", "quadrupole_coupling_size_MHz": 1.4, "highest_NQR_line_MHz": 0.804}, "Ag1": {"Vzz_1e21_V_per_m2": -3.98, "asymmetry": 0.44}, "Ag2": {"Vzz_1e21_V_per_m2": 2.91, "asymmetry": 0.94}, "Cu": {"Vzz_1e21_V_per_m2": -13.2, "asymmetry": 0.35, "Vzz_axis": "at 85° to its shortest bond (to Cl)", "isotope": "63Cu", "quadrupole_coupling_size_MHz": 70.0, "highest_NQR_line_MHz": 35.7}, "Cl1": {"Vzz_1e21_V_per_m2": 17.2, "asymmetry": 0.13, "isotope": "35Cl", "quadrupole_coupling_size_MHz": 33.9, "highest_NQR_line_MHz": 17.0}, "Cl2": {"Vzz_1e21_V_per_m2": 13.5, "asymmetry": 0.54, "isotope": "35Cl", "quadrupole_coupling_size_MHz": 26.7, "highest_NQR_line_MHz": 13.9}, "Cl3": {"Vzz_1e21_V_per_m2": 12.3, "asymmetry": 0.57, "isotope": "35Cl", "quadrupole_coupling_size_MHz": 24.3, "highest_NQR_line_MHz": 12.8}, "Cl4": {"Vzz_1e21_V_per_m2": -9.92, "asymmetry": 0.46, "isotope": "35Cl", "quadrupole_coupling_size_MHz": 19.6, "highest_NQR_line_MHz": 10.1}, "Cl5": {"Vzz_1e21_V_per_m2": -13.4, "asymmetry": 0.52, "isotope": "35Cl", "quadrupole_coupling_size_MHz": 26.5, "highest_NQR_line_MHz": 13.9}, "Cl6": {"Vzz_1e21_V_per_m2": 18.4, "asymmetry": 0.12, "isotope": "35Cl", "quadrupole_coupling_size_MHz": 36.4, "highest_NQR_line_MHz": 18.3}}}, "ground_state": {"method": "r²SCAN+U+rVV10", "program": "dft", "energy_above_hull_meV_per_atom": 53, "magnetic_order": "ferromagnetic", "kind_of_order_is_decided_in_this_method": false}, "notes_on_the_results": {"notes": ["By Löwdin's projections, Cu's d orbitals hold 9.43 electrons, and dxy + dx²−y² − (dxz + dyz)/2 − dz² is −0.52, with z along the axis of Vzz. These counts move charge from anions to cations, so they compare only between sites with like neighbours, and to about 0.03 electron. A positive imbalance makes Vzz more positive, but uneven p orbitals, which aren't counted, often outweigh it.", "At K, Ag1, Ag2, Cl1, Cl2, Cl3, Cl4, Cl5 and Cl6, a coarser mesh of k-points may change the gradient by up to a quarter, or by 0.04 × 10²¹ V/m² where it is small.", "Where the asymmetry is near 1, Vzz's sign and axis say little.", "The remaining notes are on the crystal's structure and ground state.", "The magnetic order is undecided, since the lowest states are too close to rank with confidence.", "The electrons with a U may settle in several states, and this is the lowest that a search found in this cell.", "The crystal comes out as a metal with its U, which suits insulators: a U favours moments, and an order of charges or orbitals that would open a gap can be missed."]}, "run_times": {"this_property": ["r²SCAN+U+rVV10 single point with electric field gradients, 2 runs (10 atoms, spin-polarised): 6.7 min (880 k-points) and 10 min (1,716 k-points) on 16 vCPUs (Intel Xeon).", "r²SCAN+U+rVV10 single point (10 atoms, 384 k-points, spin-polarised): 2.8 min on 16 vCPUs (Intel Xeon).", "Together these used 5.3 vCPU-hours."]}}